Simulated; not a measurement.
{"series": "Permittivity and gap: Ruddlesden–Popper Sr₃Ti₂O₇ with n times 1 Ba for Sr, in the lowest arrangement found, stress-free", "what_changes": "the share", "about": "These values are gathered from the members' own records, and the series may have further members that aren't given here. A pair of members is compared in the methods that have both. The methods disagree on it if two put it in opposite orders, each by more than any stated margin, and it's otherwise too close to tell if one is within that margin. Signs are counted likewise. A percentage is null where the mean size is within the margin. Agreement between methods doesn't show that they're right.", "quantities": [{"quantity": "1000 over the mean static permittivity", "methods_and_checks": [{"for": ["n = 0"], "about": "DFT in VASP at 0 K, in small ordered cells, from structures that the learned potential PET-MAD proposed. Each functional has its own relaxations. A ferroelectric cell's permittivity is that of one frozen domain. So a dopant or strain that makes it more polar can lower it here, and yet raise it at room temperature, by bringing the Curie point nearer. No such permittivity has a check against measurements. Of the checks against measurements that bear on such cells, r²SCAN+rVV10 passed 2 and missed 2, as the members' records say."}, {"for": ["n = 1 in 2 formula units, Sr₅BaTi₄O₁₄", "n = 2 in 2 formula units, Sr₄Ba₂Ti₄O₁₄", "n = 4 in 2 formula units, Sr₂Ba₄Ti₄O₁₄"], "about": "DFT in VASP at 0 K, in small ordered cells, from structures that the learned potential PET-MAD proposed. Each functional has its own relaxations. A ferroelectric cell's permittivity is that of one frozen domain. So a dopant or strain that makes it more polar can lower it here, and yet raise it at room temperature, by bringing the Curie point nearer. No such permittivity has a check against measurements. Of the checks against measurements that bear on such cells, r²SCAN+rVV10 passed 2 and missed 3, as the members' records say. It missed the check of changes with doping and alloying. A doped cell is one arrangement in one shape of cell, either of which can decide the sign of a change."}], "members": [{"member": "n = 0", "r²SCAN+rVV10": 9.9, "PBEsol": 7.2, "LDA": 11.2}, {"member": "n = 1 in 2 formula units, Sr₅BaTi₄O₁₄", "r²SCAN+rVV10": 7.4, "PBEsol": 5.6, "LDA": 10.2}, {"member": "n = 2 in 2 formula units, Sr₄Ba₂Ti₄O₁₄", "note": "As the cell repeats, its added Ba atoms form endless sheets of sites under 4 Å apart. Its own record lists a doubt.", "r²SCAN+rVV10": 4.5, "PBEsol": 3.7, "LDA": 9.4}, {"member": "n = 4 in 2 formula units, Sr₂Ba₄Ti₄O₁₄", "note": "As the cell repeats, its remaining Sr atoms form endless sheets of sites under 4 Å apart. By formal charges, its ions' shifts give a polarisation in µC/cm² of 8.8 in r²SCAN+rVV10, 9.5 in PBEsol and 0 in the LDA. Its own record lists a doubt.", "r²SCAN+rVV10": 8.5, "PBEsol": 8.1, "LDA": 1.4}], "agreement": {"margin": 0.3, "all methods": {"on_each_member's_sign": {"agree": 4, "disagree": 0}, "on_each_pair's_order": {"agree": 3, "disagree": 3}}, "PBEsol against r²SCAN+rVV10": {"on_each_member's_sign": {"agree": 4, "disagree": 0}, "on_each_pair's_order": {"agree": 5, "disagree": 1}, "mean_difference": -1.43, "mean_absolute_difference_as_percent_of_the_mean_size": 18.8, "mean_absolute_difference_in_changes_between_members_as_percent_of_their_mean_size": 45.7}, "LDA against r²SCAN+rVV10": {"on_each_member's_sign": {"agree": 4, "disagree": 0}, "on_each_pair's_order": {"agree": 4, "disagree": 2}, "mean_difference": 0.475, "mean_absolute_difference_as_percent_of_the_mean_size": 53.1, "mean_absolute_difference_in_changes_between_members_as_percent_of_their_mean_size": 216.8}}}, {"quantity": "the permittivity between fields of ±1 MV/cm along the most polarisable axis", "methods_and_checks": [{"for": ["n = 0"], "about": "DFT in VASP at 0 K, in small ordered cells, from structures that the learned potential PET-MAD proposed. Each functional has its own relaxations. Of the checks against measurements that bear on such cells, r²SCAN+rVV10 passed none and missed 1, as the members' records say."}, {"for": ["n = 1 in 2 formula units, Sr₅BaTi₄O₁₄", "n = 2 in 2 formula units, Sr₄Ba₂Ti₄O₁₄", "n = 4 in 2 formula units, Sr₂Ba₄Ti₄O₁₄"], "about": "DFT in VASP at 0 K, in small ordered cells, from structures that the learned potential PET-MAD proposed. Each functional has its own relaxations. Of the checks against measurements that bear on such cells, r²SCAN+rVV10 passed none and missed 1, as the members' records say. A doped cell is one arrangement in one shape of cell, either of which can decide the sign of a change."}], "members": [{"member": "n = 0", "r²SCAN+rVV10": 113.0, "PBEsol": 136.0, "LDA": 106.0}, {"member": "n = 1 in 2 formula units, Sr₅BaTi₄O₁₄", "r²SCAN+rVV10": 128.0, "PBEsol": 146.0, "LDA": 112.0}, {"member": "n = 2 in 2 formula units, Sr₄Ba₂Ti₄O₁₄", "note": "As the cell repeats, its added Ba atoms form endless sheets of sites under 4 Å apart. Its own record lists a doubt.", "r²SCAN+rVV10": 144.0, "PBEsol": 154.0, "LDA": 115.0}, {"member": "n = 4 in 2 formula units, Sr₂Ba₄Ti₄O₁₄", "note": "As the cell repeats, its remaining Sr atoms form endless sheets of sites under 4 Å apart. The field switches it in r²SCAN+rVV10 and PBEsol. Its own record lists a doubt.", "r²SCAN+rVV10": 198.0, "PBEsol": 209.0, "LDA": 171.0}], "agreement": {"margin": 5.1, "all methods": {"on_each_member's_sign": {"agree": 4, "disagree": 0}, "on_each_pair's_order": {"agree": 5, "disagree": 0, "too_close_to_tell": 1}}, "PBEsol against r²SCAN+rVV10": {"on_each_member's_sign": {"agree": 4, "disagree": 0}, "on_each_pair's_order": {"agree": 6, "disagree": 0}, "mean_difference": 15.5, "mean_absolute_difference_as_percent_of_the_mean_size": 10.6, "mean_absolute_difference_in_changes_between_members_as_percent_of_their_mean_size": 17.0}, "LDA against r²SCAN+rVV10": {"on_each_member's_sign": {"agree": 4, "disagree": 0}, "on_each_pair's_order": {"agree": 5, "disagree": 0, "too_close_to_tell": 1}, "mean_difference": -19.8, "mean_absolute_difference_as_percent_of_the_mean_size": 13.6, "mean_absolute_difference_in_changes_between_members_as_percent_of_their_mean_size": 28.4}}}, {"quantity": "the gap, in eV", "methods_and_checks": [{"for": ["n = 0"], "about": "DFT in VASP at 0 K, in small ordered cells, from structures that the learned potential PET-MAD proposed. Each functional has its own relaxations, but for the hybrids and any G₀W₀, which are on the r²SCAN+rVV10 structures. Of the checks against measurements that bear on such cells, HSE06 passed 1 and missed none, as the members' records say."}, {"for": ["n = 1 in 2 formula units, Sr₅BaTi₄O₁₄", "n = 2 in 2 formula units, Sr₄Ba₂Ti₄O₁₄", "n = 4 in 2 formula units, Sr₂Ba₄Ti₄O₁₄"], "about": "DFT in VASP at 0 K, in small ordered cells, from structures that the learned potential PET-MAD proposed. Each functional has its own relaxations, but for the hybrids and any G₀W₀, which are on the r²SCAN+rVV10 structures. Of the checks against measurements that bear on such cells, HSE06 passed 1 and missed none, as the members' records say. A doped cell is one arrangement in one shape of cell, either of which can decide the sign of a change."}], "members": [{"member": "n = 0", "r²SCAN+rVV10": 2.35, "PBEsol": 1.92, "LDA": 1.91, "HSE06": 3.47, "dielectric-dependent hybrid": 3.61}, {"member": "n = 1 in 2 formula units, Sr₅BaTi₄O₁₄", "r²SCAN+rVV10": 2.31, "PBEsol": 1.89, "LDA": 1.89, "HSE06": 3.43, "dielectric-dependent hybrid": 3.55}, {"member": "n = 2 in 2 formula units, Sr₄Ba₂Ti₄O₁₄", "note": "As the cell repeats, its added Ba atoms form endless sheets of sites under 4 Å apart. Its own record lists a doubt.", "r²SCAN+rVV10": 2.27, "PBEsol": 1.86, "LDA": 1.86, "HSE06": 3.38, "dielectric-dependent hybrid": 3.48}, {"member": "n = 4 in 2 formula units, Sr₂Ba₄Ti₄O₁₄", "note": "As the cell repeats, its remaining Sr atoms form endless sheets of sites under 4 Å apart. Its own record lists a doubt.", "r²SCAN+rVV10": 2.5, "PBEsol": 2.09, "LDA": 1.94, "HSE06": 3.63, "dielectric-dependent hybrid": 3.74}], "agreement": {"margin": 0.02, "all methods": {"on_each_member's_sign": {"agree": 4, "disagree": 0}, "on_each_pair's_order": {"agree": 5, "disagree": 0, "too_close_to_tell": 1}}, "PBEsol against r²SCAN+rVV10": {"on_each_member's_sign": {"agree": 4, "disagree": 0}, "on_each_pair's_order": {"agree": 6, "disagree": 0}, "mean_difference": -0.418, "mean_absolute_difference_as_percent_of_the_mean_size": 17.7, "mean_absolute_difference_in_changes_between_members_as_percent_of_their_mean_size": 9.6}, "LDA against r²SCAN+rVV10": {"on_each_member's_sign": {"agree": 4, "disagree": 0}, "on_each_pair's_order": {"agree": 5, "disagree": 0, "too_close_to_tell": 1}, "mean_difference": -0.458, "mean_absolute_difference_as_percent_of_the_mean_size": 19.4, "mean_absolute_difference_in_changes_between_members_as_percent_of_their_mean_size": 64.4}, "HSE06 against r²SCAN+rVV10": {"on_each_member's_sign": {"agree": 4, "disagree": 0}, "on_each_pair's_order": {"agree": 6, "disagree": 0}, "mean_difference": 1.12, "mean_absolute_difference_as_percent_of_the_mean_size": 47.5, "mean_absolute_difference_in_changes_between_members_as_percent_of_their_mean_size": 8.2}, "dielectric-dependent hybrid against r²SCAN+rVV10": {"on_each_member's_sign": {"agree": 4, "disagree": 0}, "on_each_pair's_order": {"agree": 6, "disagree": 0}, "mean_difference": 1.24, "mean_absolute_difference_as_percent_of_the_mean_size": 52.5, "mean_absolute_difference_in_changes_between_members_as_percent_of_their_mean_size": 20.5}}}]}